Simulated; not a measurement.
{"formula": "WNCl3", "space_group": "P-1", "property": "orbital make-up of the electronic states", "method": {"name": "r²SCAN+rVV10, with Löwdin's projections of the states", "program": "our DFT code", "known_error": "In our tests on 61 crystals, our DFT code and VASP agreed within 0.05 eV on a centre and 1 point on a share nine times in ten, but another choice of orbitals often changes a share by 10 to 60% of itself, and typically moves a centre by 0.1 eV, or by 0.3 for an early metal's d and 0.7 for a metal's p."}, "notes": ["Our DFT code projects the states on free atoms' orbitals, made orthogonal by Löwdin's method, and our own script averages over energy, so counts and shares are approximate.", "A shell's centre is the mean energy of the middle 80% of its filled states, over all its element's atoms, and its marks are the means around their 10% and 90% points. Its count includes its share of the bonds, so a formally empty shell has one too.", "What a shell has below the lowest energy that is counted, as in the 2s bands of N, O and F, is left out, so its count can be short.", "Energies are from the valence-band top, and states are counted down to −12 eV. A shell may have gaps between its marks, so its centre is a mean and needn't be a level. Weight in a distant band can pull a mark far out, and the centre too.", "The shares of the highest filled and the lowest empty state are means over any states that are degenerate with them. Those within 0.3 eV can differ, since a flatter band nearby can outweigh that state.", "The rest of the states lies in shells that aren't named, such as most elements' outer s, or in no orbital, as between the atoms. Most metals' empty p shells aren't projected on, so their neighbours' counts and shares take in part of that weight.", "These states are calculated without spin–orbit coupling, which would split W 5d.", "The remaining notes are on the crystal's structure and ground state.", "The gap of a halide in r²SCAN+rVV10 is typically 25 to 35% too narrow, by our tests."], "structure": {"cell": {"a": 7.808, "b": 8.139, "c": 9.092, "alpha": 98.05, "beta": 106.27, "gamma": 112.07}, "sites": [["W", "2i", 0.0138, 0.0582, 0.2282], ["W", "2i", 0.1284, 0.3552, 0.6205], ["N", "2i", 0.063, 0.2251, 0.3927], ["N", "2i", 0.0556, 0.1638, 0.6886], ["Cl", "2i", 0.07, 0.231, 0.0458], ["Cl", "2i", 0.193, 0.652, 0.4755], ["Cl", "2i", 0.2202, 0.5835, 0.8434], ["Cl", "2i", 0.3212, 0.0631, 0.2882], ["Cl", "2i", 0.3228, 0.048, 0.8846], ["Cl", "2i", 0.4483, 0.4087, 0.6608]], "relaxed_in": "r²SCAN+rVV10", "starting_structure": "a calculated one from the Materials Project"}, "values": {"filled_shells": {"W 5d": {"electrons_per_atom": 3.6, "centre_eV": -3.55, "lower_mark_eV": -5.0, "upper_mark_eV": -1.6}, "N 2p": {"electrons_per_atom": 3.8, "centre_eV": -2.86, "lower_mark_eV": -5.0, "upper_mark_eV": -0.4}, "Cl 3p": {"electrons_per_atom": 5.3, "centre_eV": -1.93, "lower_mark_eV": -4.0, "upper_mark_eV": -0.5}}, "shares_within_0.3_eV_of_the_valence_band_top_percent": {"Cl 3p": 63, "N 2p": 31, "W 5d": 5, "the rest": 1}, "shares_within_0.3_eV_of_the_conduction_band_bottom_percent": {"W 5d": 67, "Cl 3p": 31, "the rest": 2}, "shares_of_the_highest_filled_state_percent": {"Cl 3p": 49, "N 2p": 44, "W 5d": 6, "the rest": 1}, "shares_of_the_lowest_empty_state_percent": {"W 5d": 69, "Cl 3p": 29, "the rest": 2}}, "ground_state": {"method": "r²SCAN+rVV10", "program": "our DFT code", "energy_above_hull_meV_per_atom": 3, "magnetic_order": "none"}, "run_times": {"this_property": ["Our DFT code, r²SCAN+rVV10 single point with density of states (20 atoms, 48 k-points, 504-point k-mesh for the density of states): 71 s on 16 vCPUs (AMD EPYC)."]}}